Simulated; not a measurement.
{"formula": "MgTi2NiPt2Zn2", "space_group": "P-4m2", "property": "magnetic ground state among collinear orders", "method": {"name": "r²SCAN", "program": "dft", "known_error": "On metals of V to Ni other than oxides and halides in our tests, it told rightly whether a magnet has a net moment or is an antiferromagnet in 82 of 96, made strong magnets' net moments 14% too large on average, and gave moments to 13 of 22 that have no magnetic order. Its competing phases and elements may have used any of our builds. Put on one zero, their energies agreed within 0.13 meV per atom in nine of ten, but about one magnetic run in fifty ended in another state."}, "notes": ["The moments are spins alone, and a site's is that within a sphere whose radius is about 0.4 of its atom's shortest bond.", "The values with spin–orbit coupling rest on a further run, with no atom moved and the spins started along c. All the others leave it out.", "Plain r²SCAN's moments in the antiferromagnetic metals that we tested were about right where the measured ones are large, but 1 to 2 μB too high where those are about 2 μB or less. Plain r²SCAN also gives moments, small or large, to many metals that have no magnetic order."], "caution": "Some of these results are doubtful; see the notes after them.", "structure": {"cell": {"a": 4.314, "c": 6.241}, "sites": [["Mg", "1a", 0, 0, 0], ["Ti", "2g", 0, 0.5, 0.2684], ["Ni", "1c", 0.5, 0.5, 0.5], ["Pt", "1b", 0.5, 0.5, 0], ["Pt", "1d", 0, 0, 0.5], ["Zn", "2g", 0, 0.5, 0.7431]], "relaxed_in": "r²SCAN", "starting_structure": "a calculated one from the Open Quantum Materials Database"}, "values": {"magnetic_order": "antiferromagnetic", "kind_of_order_is_decided_in_this_method": true, "net_moment_μB_per_formula_unit": 0.0, "site_moments_μB": {"Ni": [0.71, -0.71]}, "with_spin_orbit": {"sizes_of_spin_moments_μB": {"Ni": 0.71}}, "without_it_on_the_same_k_points": {"sizes_of_spin_moments_μB": {"Ni": 0.71}}, "list_of_orders": [{"order": "the ground state's order (spins opposed in half of the Ni–Ni pairs at 4.33 Å and all at 6.21 Å)", "energy_meV_per_magnetic_atom": -41}, {"order": "spins opposed in half of the Ni–Ni pairs at 4.33 Å and none at 6.21 Å (0.5 μB on Ni)", "energy_meV_per_magnetic_atom": -19.4}, {"order": "no moments", "energy_meV_per_magnetic_atom": 0}]}, "ground_state": {"method": "r²SCAN", "program": "dft", "energy_above_hull_meV_per_atom": 89}, "notes_on_the_results": {"notes": ["By their coarse meshes of k-points, the list's energies can be several meV off.", "Spins are opposed in half of the Ni–Ni pairs at 4.31 Å and in all at 6.10 Å. The spins form alternating (101) layers, 3.5 Å apart. Only some starts reach its moments, and DFT often gives such a metal moments that the real one lacks, so this one's may not be real.", "This is the lowest state found from nine collinear starts. The list's distances and energies, per Ni, are from rougher runs with fewer k-points, on the structure relaxed from parallel spins. With the two compared states relaxed and with the full k-points, this state lies 46 meV per Ni below the state without moments."]}}